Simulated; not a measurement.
{"formula": "NiPdF6", "space_group": "Fm-3m", "property": "magnetic ground state among collinear orders", "method": {"name": "r²SCAN+U (U = 2.4 eV on Ni)", "program": "dft", "known_error": "On oxides and halides with a U in our tests, it told rightly whether a magnet has a net moment or is an antiferromagnet in 158 of 184, missed measured ordered moments by 0.3 μB on average, and gave an order to 10 of 11 that really have none. Its competing phases and elements may have used any of our builds. Put on one zero, their energies agreed within 0.13 meV per atom in nine of ten, but about one magnetic run in fifty ended in another state."}, "notes": ["The moments are spins alone, and a site's is that within a sphere whose radius is about 0.4 of its atom's shortest bond.", "In our tests on five chlorides and bromides, the gap in r²SCAN with a U was up to 1.5 eV too narrow. We have tested no fluoride, whose gap may be several eV too narrow."], "caution": "Some of these results are doubtful; see the notes after them.", "structure": {"cell": {"a": 7.767}, "sites": [["Ni", "4a", 0, 0, 0], ["Pd", "4b", 0.5, 0.5, 0.5], ["F", "24e", 0.2537, 0, 0]], "relaxed_in": "r²SCAN+U (U = 2.4 eV on Ni)", "starting_structure": "a calculated one from the Alexandria database"}, "values": {"magnetic_order": "antiferromagnetic", "kind_of_order_is_decided_in_this_method": true, "net_moment_μB_per_formula_unit": 0.0, "site_moments_μB": {"Ni": [1.69, -1.69]}, "list_of_orders": [{"order": "the ground state's order (spins opposed in half of the Ni–Ni pairs at 5.50 Å)", "energy_meV_per_magnetic_atom": -28}, {"order": "spins opposed in 2/3 of the Ni–Ni pairs at 5.50 Å", "energy_meV_per_magnetic_atom": -3.9}, {"order": "parallel spins", "energy_meV_per_magnetic_atom": 0}, {"order": "no moments", "energy_meV_per_magnetic_atom": 2159}]}, "measured": ["Measured on NiPdF6 (LiSbF6 type, R-3): saturation moment per atom 0.177 μB (4.2 K, magnetization vs 1/H).", "Measured on NiPdF6 (phase not stated): saturation moment per atom 0.177 μB (4.2 K)."], "ground_state": {"method": "r²SCAN+U", "program": "dft", "energy_above_hull_meV_per_atom": 91}, "notes_on_the_results": {"notes": ["By their coarse meshes of k-points, the list's energies can be several meV off.", "The crystal lies 91 meV per atom above another structure of this formula, one built by analogy with a form of NiPtF₆, in space group R-3.", "Spins are opposed in half of the Ni–Ni pairs at 5.49 Å and in all at 7.77 Å. The spins form alternating (111) layers, 4.5 Å apart.", "This is the lowest state found from four collinear starts. The list's distances and energies, per Ni, are from rougher runs with fewer k-points, on the structure relaxed from parallel spins. With the two compared states relaxed and with the full k-points, this state lies 28 meV per Ni below parallel spins. In the list, the state at +2159 is a metal."]}}